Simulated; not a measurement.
{"formula": "C11H11BrO2S", "space_group": "Cc", "property": "band gap", "method": {"name": "HSE06, without phonons or spin–orbit coupling, but for the values that name the coupling", "program": "dft", "known_error": "In our tests on crystals of molecules or rare-gas atoms, HSE06's gap was 2 to 4.6 eV narrower than our G₀W₀'s and 3.8 narrower than one measured band gap, though 0.3 above one edge of absorption."}, "notes": ["Coordinates of k are in the reciprocal axes of the conventional cell."], "structure": {"cell": {"a": 16.711, "b": 5.011, "c": 13.472, "beta": 106.38}, "sites": [["C", "4a", 0, 0.0305, 0], ["C", "4a", 0.0091, 0.3447, 0.8663], ["C", "4a", 0.0349, 0.1014, 0.6024], ["C", "4a", 0.0429, 0.2291, 0.9634], ["C", "4a", 0.2356, 0.0774, 0.8751], ["C", "4a", 0.2944, 0.3472, 0.5954], ["C", "4a", 0.3022, 0.2631, 0.8695], ["C", "4a", 0.3103, 0.4391, 0.7955], ["C", "4a", 0.389, 0.4264, 0.3355], ["C", "4a", 0.4236, 0.4605, 0.9331], ["C", "4a", 0.4323, 0.2258, 0.3002], ["H", "4a", 0.0317, 0.3185, 0.5948], ["H", "4a", 0.0997, 0.0423, 0.6358], ["H", "4a", 0.1039, 0.2883, 0.0113], ["H", "4a", 0.1807, 0.1109, 0.8101], ["H", "4a", 0.2194, 0.1046, 0.9477], ["H", "4a", 0.2558, 0.1289, 0.3717], ["H", "4a", 0.2585, 0.3885, 0.5158], ["H", "4a", 0.298, 0.1326, 0.6094], ["H", "4a", 0.3556, 0.4408, 0.6127], ["H", "4a", 0.4074, 0.1308, 0.2258], ["H", "4a", 0.4998, 0.4534, 0.1567], ["O", "4a", 0.2317, 0.2158, 0.1546], ["O", "4a", 0.3711, 0.2702, 0.9532], ["S", "4a", 0.2357, 0.4888, 0.6758], ["Br", "4a", 0.0732, 0.3901, 0.3219]], "relaxed_in": "r²SCAN+rVV10", "starting_structure": "a measured one from the Crystallography Open Database"}, "values": {"band_gap_eV": 4.46, "gap_type": "direct", "valence_top_at": "zone-boundary point k = (0.5, 0.5, 0)", "conduction_bottom_at": "zone-boundary point k = (0.5, 0.5, 0)", "least_direct_gap_eV": 4.46, "band_gap_with_spin_orbit_eV": 4.46}, "ground_state": {"method": "r²SCAN+rVV10", "program": "dft", "energy_above_hull_meV_per_atom": 218, "band_gap_eV": 3.66, "magnetic_order": "none"}, "notes_on_the_results": {"notes": ["Spin–orbit coupling doesn't change the gap in r²SCAN on this structure, and so is taken not to change HSE06's.", "The remaining notes are on the crystal's structure and ground state.", "Its volume ends 5% smaller than in the measured structure from which it began. The calculation leaves out thermal and zero-point expansion."]}, "run_times": {"this_property": ["HSE06 single point with band energies (52 atoms, 15 k-points, bands at 5 k-points): 73 s on 16 vCPUs (Intel Xeon).", "r²SCAN single point, 2 runs (52 atoms): 12 s (25 k-points) and 33 s (80 k-points) on 16 vCPUs (Intel Xeon).", "r²SCAN single point with band energies, 2 runs (52 atoms, 25 k-points): 28 s (bands at 46 k-points) and 49 s (bands at 64 k-points) on 16 vCPUs.", "r²SCAN+SOC single point with band energies (52 atoms, 25 k-points, with a search for the band edges over many further k-points): 2.6 min on 16 vCPUs (Intel Xeon).", "Together these used 93 vCPU-minutes.", "Of these, the runs added for a study of the band edges with spin–orbit coupling (methods run: r²SCAN, r²SCAN+SOC) used 74 vCPU-minutes.", "A calculation may also rest on runs that weren't added for it."]}}